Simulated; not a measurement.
{"formula": "Nb2AlC", "space_group": "P6_3/mmc", "property": "the optical frequencies, with the atoms that move in each", "method": {"name": "lattice dynamics at Γ, starting from the crystal as relaxed in revPBE+D3", "program": "our DFT code", "run_in": "revPBE+D3", "as_run": ["Our DFT code calculated the vibrations at Γ by perturbation theory in revPBE+D3, for the relaxed crystal."], "in_general": "The harmonic frequencies at the zone centre of the primitive cell are calculated in the ground state's own method and magnetic order, for a metal or an insulator. They leave out the longitudinal shift, anharmonicity and the rest of the zone, so they can't show that a crystal is stable. Against 15 or more crystals' measurements, r²SCAN's and HSE06's highest frequency was typically 2 or 3% off, more if soft. Our DFT code gives the force constants, or VASP the forces on displaced atoms, from which our own scripts take them. The scripts impose the crystal's symmetry and the acoustic sum rule, and find the modes."}, "notes": ["Our DFT code calculated the vibrations at Γ by perturbation theory in revPBE+D3, for the relaxed crystal."], "values": {"lowest_optical_vibration_at_Γ_in_cm⁻¹": 89, "highest_vibration_at_Γ_without_the_longitudinal_shift_in_cm⁻¹": 662}, "structure": {"cell": {"a": 3.064, "c": 13.754}, "sites": [["Nb", "4f", "1/3", "2/3", 0.5906], ["Al", "2c", "1/3", "2/3", 0.25], ["C", "2a", 0, 0, 0]], "relaxed_in": "revPBE+D3", "starting_structure": "a calculated one from the Materials Project"}, "notes_on_the_results": {"notes": ["Optical vibrations at Γ in cm⁻¹, each with the element that has the largest share of its kinetic energy: 89 (×2, 94% Nb), 131 (94% Nb), 152 (×2, 54% Nb), 187 (×2, 100% Nb), 198 (×2, 88% Al), 210 (×2, 54% Al), 223 (81% Nb), 270 (100% Nb), 366 (81% Al), 379 (88% Al), 649 (94% C), 651 (94% C), 662 (×2, 94% C), 662 (×2, 94% C).", "Each element's frequency in cm⁻¹, if one of its atoms moved in every primitive cell, all in step, with the other atoms held, as a root mean square over sites and directions: Nb 200, Al 253 and C 639. That leaves out the forces between an atom and its own copies, the nearest 3.1 Å away, so an atom that moved alone could be far faster. The root mean square of all the frequencies at Γ, with the three acoustic ones as zero, is 372 cm⁻¹."]}, "run_times": {"this_calculation": ["Our DFT code, revPBE+D3 DFPT Γ-point phonons with their ground state (8 atoms, 1,024 k-points): 49 s on 16 vCPUs (AMD EPYC)."]}}